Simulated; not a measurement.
{"formula": "Ba2As6O11", "space_group": "P-1", "property": "refractive index and optical absorption", "method": {"name": "r²SCAN by independent particles, moved to HSE06's gap, without excitons, local fields, phonons or spin–orbit coupling", "program": "dft", "known_error": "In our tests on 54 crystals with direct gaps over 1.2 eV, it missed the refractive index measured below the gap by 3% on average, while Abbe numbers were about a quarter too high, and absorption near the edge was often only half the measured."}, "notes": ["Coordinates of k are in the reciprocal axes of the conventional cell.", "The remaining notes are on the crystal's structure and ground state.", "The gap in r²SCAN is typically 20 to 30% too narrow, by our tests."], "structure": {"cell": {"a": 8.344, "b": 9.099, "c": 9.373, "alpha": 73.74, "beta": 72.8, "gamma": 76.1}, "sites": [["Ba", "2i", 0.031, 0.4399, 0.2751], ["Ba", "2i", 0.4585, 0.5784, 0.2311], ["As", "2i", 0.099, 0.8951, 0.308], ["As", "2i", 0.1887, 0.1781, 0.9315], ["As", "2i", 0.2006, 0.735, 0.937], ["As", "2i", 0.2951, 0.2597, 0.5684], ["As", "2i", 0.3045, 0.828, 0.5689], ["As", "2i", 0.4172, 0.0912, 0.1827], ["O", "2i", 0.0163, 0.3158, 0.0154], ["O", "2i", 0.1038, 0.7379, 0.2429], ["O", "2i", 0.1504, 0.7874, 0.4942], ["O", "2i", 0.2065, 0.4358, 0.4795], ["O", "2i", 0.2518, 0.6858, 0.744], ["O", "2i", 0.2571, 0.3164, 0.7576], ["O", "2i", 0.2845, 0.193, 0.3095], ["O", "2i", 0.3061, 0.5623, 0.0166], ["O", "2i", 0.3199, 0.921, 0.2136], ["O", "2i", 0.3473, 0.2064, 0.0084], ["O", "2i", 0.4839, 0.6947, 0.4888]], "relaxed_in": "r²SCAN", "starting_structure": "a calculated one from the Materials Project"}, "values": {"refractive_index_at_long_wavelengths": 1.91, "electronic_permittivity": 3.65, "refractive_index_at_589_nm": 1.96, "refractive_index_at_589_nm_by_polarisation": {"at 5° from b": 1.9, "at 32° from a": 1.97, "at 19° from c": 2.0}, "birefringence_at_long_wavelengths": 0.086, "birefringence_at_589_nm": 0.096, "abbe_number": 29, "onset_of_direct_absorption_at_1_per_μm_eV": 4.59, "onset_above_band_gap_eV": 0.1, "onset_of_direct_absorption_at_10_per_μm_eV": 4.93, "direct_absorption_at_589_nm_per_μm": 0, "efficiency_of_an_ideal_solar_cell_0.5_μm_thick_by_direct_absorption_percent": 0.0}, "ground_state": {"method": "r²SCAN", "program": "dft", "energy_above_hull_meV_per_atom": 0, "magnetic_order": "none"}, "notes_on_the_results": {"notes": ["Every transition is moved up by 0.82 eV, which makes the least direct gap 4.58 eV, as in HSE06. The band gap in HSE06 is 4.48 eV, and without phonons nothing is absorbed between the two.", "The transition across r²SCAN's least direct gap, at the zone-boundary point k = (0, 0, 0.5), is forbidden or nearly so: its Kane energy 2|p|²/m is under 0.01 eV. The first transition at that point whose mean Kane energy is 1 eV or more lies 1.37 eV higher.", "Some polarisation reaches 1 per μm at 4.58 eV, and at 4.85 eV all of them do, a spread of 0.28 eV. The first polarisation lies at 49° from c and the last at 27° from c, 72° apart.", "Up to 12 eV, the mean ε₂, smoothed by 0.1 eV, has peaks of 3.8 at 6.9 eV and 3.6 at 10.7 eV.", "The onsets share the error of HSE06's gap. In our tests on crystals other than halides to which it gave 4 to 6 eV, HSE06 missed 14 measured band gaps by 0.4 eV on average, nearly always too narrow, and 28 edges of absorption by as much, either way."]}, "run_times": {"this_property": ["HSE06 single point with band energies (38 atoms, 8 k-points, bands at 4 k-points): 25 s on 16 vCPUs (AMD EPYC).", "r²SCAN single point with independent-particle optics (38 atoms, 36 k-points, 325 bands, k·p interpolation between the k-points): 92 s on 16 vCPUs (Intel Xeon).", "r²SCAN single point with independent-particle optics (38 atoms, 36 k-points, 1 k-point for the optics, 91 empty bands): 26 s on 16 vCPUs (AMD EPYC).", "Together these used 38 vCPU-minutes."]}}